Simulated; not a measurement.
{"formula": "ZnS", "space_group": "P6_3mc", "property": "Raman spectrum", "method": {"name": "harmonic modes at Γ, from force constants, Born charges and Raman tensors by perturbation theory in r²SCAN, with Placzek's formula for a powder's areas at 532 nm and 300 K, off resonance", "program": "The DFT code, with our own scripts for the modes, their symmetries and their areas", "known_error": "In our tests on 40 insulators, half of 110 measured Raman lines were met within 1.4%, and nine in ten within 7%; the line of largest area was the one that is measured strongest in 8 of 10 crystals (whose spectra we took from memory), and no efficiency was set against a measured one."}, "notes": ["Strongest means of largest area. Widths aren't calculated, and a narrow line may stand taller.", "Only a few kinds of bond are examined in naming a mode's motion, so it may also stretch others.", "Polar modes are given at their transverse frequencies, with only the Raman area that is scattered within about 15 cm⁻¹ of those. Their longitudinal and oblique waves scatter at other frequencies, and are left out of the lines, the total and the shares.", "The remaining notes are on the crystal's structure and ground state.", "The gap in r²SCAN is typically 20 to 30% too narrow, by our tests."], "caution": "Some of these results are doubtful; see the notes after them.", "values": {"lines_allowed_by_symmetry": 22, "strongest_line_cm-1": 275, "strongest_line_percent_of_area": 41, "strongest_line_efficiency_1e-9_per_cm_per_sr": 15, "total_efficiency_1e-9_per_cm_per_sr": 37, "lines": [{"frequency_cm-1": 34, "symmetry": "E2", "area_percent_of_strongest": null, "kinetic_energy_and_motion": "Zn 69%, S 31%"}, {"frequency_cm-1": 34, "symmetry": "E2", "area_percent_of_strongest": null, "kinetic_energy_and_motion": "Zn 69%, S 31%"}, {"frequency_cm-1": 57, "symmetry": "E1", "area_percent_of_strongest": "<1", "kinetic_energy_and_motion": "Zn 72%, S 28%"}, {"frequency_cm-1": 58, "symmetry": "E1", "area_percent_of_strongest": "<1", "kinetic_energy_and_motion": "Zn 72%, S 28%"}, {"frequency_cm-1": 69, "symmetry": "E2", "area_percent_of_strongest": 2, "kinetic_energy_and_motion": "Zn 75%, S 25%"}, {"frequency_cm-1": 69, "symmetry": "E2", "area_percent_of_strongest": 4, "kinetic_energy_and_motion": "Zn 75%, S 25%"}, {"frequency_cm-1": 72, "symmetry": "E1", "area_percent_of_strongest": 1, "kinetic_energy_and_motion": "Zn 76%, S 24%"}, {"frequency_cm-1": 141, "symmetry": "A1", "area_percent_of_strongest": "<1", "kinetic_energy_and_motion": "Zn 79%, S 21%"}, {"frequency_cm-1": 142, "symmetry": "A1", "area_percent_of_strongest": 2, "kinetic_energy_and_motion": "Zn 79%, S 21%"}, {"frequency_cm-1": 196, "symmetry": "A1", "area_percent_of_strongest": "<1", "kinetic_energy_and_motion": "Zn 97%"}, {"frequency_cm-1": 273, "symmetry": "A1", "area_percent_of_strongest": 55, "kinetic_energy_and_motion": "S 67%, Zn 33%; stretches Zn–S"}, {"frequency_cm-1": 273, "symmetry": "E1", "area_percent_of_strongest": 56, "kinetic_energy_and_motion": "S 67%, Zn 33%; stretches Zn–S"}, {"frequency_cm-1": 275, "symmetry": "E2", "area_percent_of_strongest": 100, "kinetic_energy_and_motion": "S 69%, Zn 31%; stretches Zn–S"}, {"frequency_cm-1": 276, "symmetry": "E2", "area_percent_of_strongest": 8, "kinetic_energy_and_motion": "S 69%, Zn 31%; stretches Zn–S"}, {"frequency_cm-1": 278, "symmetry": "E1", "area_percent_of_strongest": 1, "kinetic_energy_and_motion": "S 72%, Zn 28%; stretches Zn–S"}, {"frequency_cm-1": 281, "symmetry": "E1", "area_percent_of_strongest": "<1", "kinetic_energy_and_motion": "S 72%, Zn 28%; stretches Zn–S"}, {"frequency_cm-1": 283, "symmetry": "E2", "area_percent_of_strongest": 5, "kinetic_energy_and_motion": "S 75%, Zn 25%; stretches Zn–S"}, {"frequency_cm-1": 287, "symmetry": "E2", "area_percent_of_strongest": "<1", "kinetic_energy_and_motion": "S 75%, Zn 25%; stretches Zn–S"}, {"frequency_cm-1": 287, "symmetry": "E1", "area_percent_of_strongest": "<1", "kinetic_energy_and_motion": "S 75%, Zn 25%; stretches Zn–S"}, {"frequency_cm-1": 338, "symmetry": "A1", "area_percent_of_strongest": 5, "kinetic_energy_and_motion": "S 96%; stretches Zn–S"}, {"frequency_cm-1": 339, "symmetry": "A1", "area_percent_of_strongest": 4, "kinetic_energy_and_motion": "S 79%, Zn 21%; stretches Zn–S"}, {"frequency_cm-1": 340, "symmetry": "A1", "area_percent_of_strongest": 1, "kinetic_energy_and_motion": "S 80%, Zn 20%; stretches Zn–S"}], "optical_modes_by_where_symmetry_allows_them": {"Raman": "8E2", "Raman and infrared": "7A1 + 7E1", "neither Raman nor infrared": "8B1"}, "mean_electronic_permittivity": 5.42}, "measured": ["Measured on ZnS (phase not stated): electronic permittivity 5.105.", "Measured on ZnS (F-43m): electronic permittivity 5.13.", "Measured on ZnS (phase not stated): electronic permittivity 5.13 (single crystal, square of refractive index extrapolated to long wavelength, prism refraction)."], "structure": {"cell": {"a": 3.81, "c": 24.913}, "sites": [["Zn", "2a", 0, 0, 0], ["Zn", "2b", "1/3", "2/3", 0.1249], ["Zn", "2b", "1/3", "2/3", 0.3751], ["Zn", "2b", "1/3", "2/3", 0.75], ["S", "2a", 0, 0, 0.0937], ["S", "2b", "1/3", "2/3", 0.2186], ["S", "2b", "1/3", "2/3", 0.4688], ["S", "2b", "1/3", "2/3", 0.8438]], "relaxed_in": "r²SCAN", "starting_structure": "a measured one from the Crystallography Open Database"}, "ground_state": {"method": "r²SCAN", "program": "dft", "energy_above_hull_meV_per_atom": 0, "magnetic_order": "none"}, "notes_on_the_results": {"notes": ["Its lines under 50 cm⁻¹ aren't counted among the strongest, in the shares or in the efficiencies. They lie close to the laser's own line, and their areas go nearly as the inverse square of an unsure frequency. As calculated, and in percent of the strongest line above 50 cm⁻¹, those areas are 5 at 34 and 36 at 34 cm⁻¹.", "A spectrum might not resolve the strongest and the lines at 273.5 and 276.0 cm⁻¹. As one line, they would have an efficiency of 24.3 × 10⁻⁹ per cm and steradian, but only vibrations that symmetry makes equal count as one line here.", "With a least direct gap of only 2.72 eV in r²SCAN, the Raman strengths are rough, and in our test a gap of 1.2 eV gave ZnO the wrong strongest line. They grow fast as a gap narrows, so any error in the gap shows in them, and a laser of 2.33 eV that is near the real gap, or above it, gives other strengths, by resonance.", "A separate calculation of its harmonic spectrum, by frozen waves, found no imaginary mode at its own wavevectors."]}, "run_times": {"this_property": ["r²SCAN DFPT Γ-point phonons, permittivity and Born charges with their ground state (16 atoms, 98 k-points, further k-points of its own for the field's response): 97 s on 16 vCPUs (AMD EPYC).", "r²SCAN DFPT Raman tensors and χ⁽²⁾ with their ground state (16 atoms, 36 k-points, 200-point k-mesh for the density and further k-points of its own for the field's response): 6.7 min on 16 vCPUs (AMD EPYC).", "Together these used 2.2 vCPU-hours."]}}